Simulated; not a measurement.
{"formula": "MgBeS2", "space_group": "I-42d", "property": "point defect", "of": {"defect": "Cl on S's site"}, "method": {"name": "HSE06 supercell at one k-point, with the atoms held where r²SCAN left them after a search in PBEsol, and corrected for its size", "program": "VASP 6.6.1, with our DFT code for the band gap and the permittivities, and pydefect 0.10.1 for the correction", "known_error": "Twenty donors' levels were 0.13 eV from measured ones on average, but the eight deeper than 0.1 eV were 0.3 off and the worst 1.2."}, "notes": ["Charges from +1 to −1 were calculated, in a supercell of 48 atoms whose images lie 9.9 Å apart. There, at one mean-value k-point, away from Γ, VASP relaxed ten defect structures with PBEsol, and then, with r²SCAN, the best at each charge that the defect held. A relaxation stops, often at its first step in the second functional, once it is predicted to gain under 4 meV more in the first or 8 meV in the second, and that gain is counted. One that runs out of steps may have up to 50 meV left. The size correction (after Kumagai and Oba) uses a static permittivity of 7.1 to 7.4 by axis.", "Only the nearest neighbours are listed, so longer bonds may be left out.", "The remaining notes are on the crystal's structure and ground state.", "The gap in r²SCAN is typically 20 to 30% too narrow, by our tests."], "caution": "Some of these results are doubtful; see the notes after them.", "values": {"host_band_gap_eV": 4.18, "stable_charges": [1, 0], "further_charges_may_be_stable": true, "transition_levels": [{"charges": "+1/0", "above_valence_band_eV": null, "below_conduction_band_eV": null}]}, "structure": {"cell": {"a": 5.361, "c": 10.105}, "sites": [["Mg", "4a", 0, 0, 0], ["Be", "4b", 0, 0, 0.5], ["S", "8d", 0.2986, 0.25, 0.125]], "relaxed_in": "r²SCAN", "starting_structure": "a calculated one from the Alexandria database"}, "ground_state": {"method": "r²SCAN", "program": "our DFT code", "energy_above_hull_meV_per_atom": 63, "magnetic_order": "none"}, "notes_on_the_results": {"notes": ["VASP then ran HSE06 on four of the defect's structures and on the perfect cell, with the atoms held. Those are the states that were stable in r²SCAN or might become so, and the hybrid hasn't tested any other charge. The valence-band top is the perfect cell's highest level, moved by r²SCAN's step from its k-point to the true top, and the gap of 4.2 eV is HSE06's by our DFT code.", "As the Fermi level rises through the gap, the defect's charge goes from +1 to 0. (+1/0) isn't settled: at a charge of 0, the study in r²SCAN, with self-interaction taken out, traps its electron, and the hybrid binds it less than that study does, and by under 0.6 eV if at all, on a structure from that study. Whatever that state's energy, the charges +1 and −1 cross 4.09 eV above the valence-band top and 0.09 eV below the conduction-band bottom, so the donor level is at least that deep. It isn't known whether the defect can turn negative.", "Counting from the valence-band top, the study from r²SCAN's energies, in the same gap, has (+1/0) at 3.66 eV. That study's energy at a charge of 0 isn't plain r²SCAN's, whose self-interaction tends to spread a carrier. The trapped electron's energy is taken from its orbital, as calculated in the same structure without that carrier. Not all of that study's levels are settled.", "At a charge of +1, it has 2 Be at 2.41 Å and 2 Mg at 2.52 Å, where S had 2 Be at 2.13 Å and 2 Mg at 2.44 Å.", "With self-interaction taken out, the study in r²SCAN traps an electron 0.52 eV from the conduction-band bottom, at a charge of 0. Methods can differ by half an eV or more on such a carrier, even on one structure.", "These further numbers aren't settled. A state at a charge of 0 isn't counted, since a carrier is bound less than in r²SCAN with its self-interaction taken out. If it is counted, then by HSE06's own states, at +1, 0 and −1, (+1/0) lies 0.27 eV below the conduction-band bottom.", "No starting structure put a second electron into the first one's distortion, so a state with two may lie lower than any here, which would deepen its level or add one.", "HSE06 often makes so wide a gap too narrow, by a few tenths of an eV or, in the widest, by over 2 eV, so levels may lie further from one edge or both than is given, and one just inside the true gap may be missed."]}, "run_times": {"this_property": ["Our DFT code, r²SCAN single point (8 atoms, 75 k-points): 3 s on 4 vCPUs (Intel Xeon 6975P-C).", "Our DFT code, HSE06 single point (8 atoms, 32 k-points): 5 s on 16 vCPUs (AMD EPYC).", "Our DFT code, r²SCAN single point with band energies (8 atoms, 147 k-points, bands at 4 k-points): 3 s on 4 vCPUs (Intel Xeon 6975P-C).", "Our DFT code, r²SCAN DFPT Γ-point phonons, permittivity and Born charges with their ground state (8 atoms, 75 k-points, further k-points of its own for the field's response): 24 s on 4 vCPUs (AMD EPYC).", "pydefect, finite-size charge corrections, 14 runs: 2 to 3 s each on 4 vCPUs (AMD EPYC), summing to 32 s.", "Its runs, timed or not, include those on the perfect crystal, and the semilocal search for the defect's structures."]}}